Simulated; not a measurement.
{"formula": "Ca2Si", "space_group": "Pnma", "property": "point defect", "of": {"defect": "La on Ca's site", "site": ["Ca", "4c", 0.0194, 0.25, 0.1776]}, "method": {"name": "HSE06 supercell at one k-point, with the atoms held where r²SCAN left them after a search in PBEsol, and corrected for its size", "program": "VASP 6.6.1, with our DFT code for the band gap and the permittivities, and pydefect 0.10.1 for the correction", "known_error": "Twenty donors' levels were 0.13 eV from measured ones on average, but the eight deeper than 0.1 eV were 0.3 off and the worst 1.2."}, "notes": ["Only the nearest neighbours are listed, so longer bonds may be left out.", "A shallow level's depth isn't the hybrid's own, since the model takes its mass and permittivity from the study in r²SCAN."], "caution": "Some of these results are doubtful; see the notes after them.", "values": {"host_band_gap_eV": 0.71, "stable_charges": [1, 0], "further_charges_may_be_stable": true, "transition_levels": [{"charges": "+1/0", "above_valence_band_eV": 0.71, "below_conduction_band_eV": 0.0, "kind": "shallow donor"}]}, "structure": {"cell": {"a": 7.619, "b": 4.815, "c": 9.007}, "sites": [["Ca", "4c", 0.0194, 0.25, 0.1776], ["Ca", "4c", 0.1537, 0.25, 0.5751], ["Si", "4c", 0.2534, 0.25, 0.8958]], "relaxed_in": "r²SCAN", "starting_structure": "a calculated one from the Materials Project"}, "ground_state": {"method": "r²SCAN", "program": "our DFT code", "energy_above_hull_meV_per_atom": 0, "magnetic_order": "none"}, "notes_on_the_results": {"notes": ["Charges from +1 to −3 were calculated, in a supercell of 48 atoms whose images lie 11.8 Å apart. There, at one mean-value k-point, away from Γ, VASP relaxed 18 defect structures with PBEsol, and then, with r²SCAN, the best at each charge that the defect held. A relaxation stops, often at its first step in the second functional, once it is predicted to gain under 4 meV more in the first or 8 meV in the second, and that gain is counted. One that runs out of steps may have up to 50 meV left. The size correction (after Kumagai and Oba) uses a static permittivity of 23 to 27 by axis, from our DFT code's perturbation theory with r²SCAN. That functional gives this crystal a direct gap of only 0.54 eV, so the permittivity is a rough one, from a coarse k-mesh that avoids the points of high symmetry. Of two sites it is on the one that is lowest at a charge of +1, by 0.05 eV in PBEsol. Its other charges were started only there, and on another site its levels may differ.", "VASP then ran HSE06 on two of the defect's structures and on the perfect cell, with the atoms held. Those are the states that were stable in r²SCAN or might become so, and the hybrid hasn't tested any other charge. The valence-band top is the perfect cell's highest level, moved by r²SCAN's step from its k-point to the true top, and the gap of 0.7 eV is HSE06's by our DFT code.", "As the Fermi level rises through the gap, the defect's charge goes from +1 to 0. (+1/0) is shallow: no deeper state of its electron was found, and a hydrogen-like model with a calculated band mass of 0.3 free-electron masses binds it by under 0.01 eV. No negative state was found to be stable in the gap.", "Counting from the valence-band top, the study from r²SCAN's energies, in the same gap, has (+1/0) shallow, under 0.01 eV from the conduction-band bottom by a hydrogen-like model.", "At a charge of +1, it has 5 Si at 3.04 to 3.48 Å and 6 Ca at 3.57 to 3.72 Å, where Ca had 5 Si at 3.10 to 3.56 Å and 6 Ca at 3.54 to 3.72 Å.", "Where La has a partly filled d or f shell, its levels are less sure, since its structures and spins are r²SCAN's, and a hybrid too can misplace such a shell. At a charge of −1 the extra electrons spread widely from each of the search's usual starting structures that settled in PBEsol, whose conduction band lies too low. So four distorted starting structures were relaxed again at a k-point where that band lies 0.26 eV higher. None gave a settled structure with those electrons localised in the gap. A DX centre isn't ruled out.", "The remaining notes are on the crystal's structure and ground state.", "At its size, the gap in r²SCAN is typically 20 to 40% too narrow, by our tests, and can be under half the real one."]}, "run_times": {"this_property": ["Our DFT code, r²SCAN single point (12 atoms, 45 k-points): 7 s on 4 vCPUs (AMD EPYC).", "Our DFT code, HSE06 single point with band energies (12 atoms, 54 k-points, bands at 2 k-points): 88 s on 16 vCPUs (AMD EPYC).", "Our DFT code, r²SCAN single point with band energies (12 atoms, 72 k-points, bands at 4 k-points): 14 s on 4 vCPUs (AMD EPYC).", "Our DFT code, r²SCAN DFPT permittivity and Born charges with their ground state (12 atoms, 45 k-points): 2.3 min on 16 vCPUs (AMD EPYC).", "Our DFT code, r²SCAN DFPT Γ-point phonons with their ground state (12 atoms, 45 k-points): 6.8 min on 16 vCPUs (AMD EPYC).", "pydefect, finite-size charge corrections, 19 runs: 2 to 3 s each on 4 vCPUs (AMD EPYC), summing to 44 s.", "Its runs, timed or not, include those on the perfect crystal, and the semilocal search for the defect's structures."]}}